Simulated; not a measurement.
{"formula": "RbCl", "space_group": "Fm-3m", "property": "an insulator's quasiparticle gap, as photoemission measures it", "method": {"name": "G₀W₀, starting from the crystal as relaxed in r²SCAN+rVV10", "program": "dft", "settings": {"start": "HSE06"}, "as_run": ["G₀W₀ from HSE06, by the DFT code, on the structure that r²SCAN+rVV10 relaxed in the DFT code, with the screening's full dependence on frequency and without spin–orbit coupling or phonons."], "by_quantity": ["band gap, least direct gap: G₀W₀ from HSE06"], "in_general": "One step of many-body perturbation theory corrects a starting functional's band edges for screened exchange and correlation. Excitons, phonons and spin–orbit coupling, which usually lower absorption edges, are left out. Started from r²SCAN it averaged 0.1 eV above 24 simple solids' measured gaps, and started from HSE06 0.3, scattering by 0.2. From r²SCAN, shallow filled d levels left gaps too narrow, by 1.4 eV in CuCl and 0.5 in ZnO, probably partly because our basis is incomplete. The DFT code calculates the quasiparticle levels. Our own scripts extrapolate them in plane waves and k-points, interpolate the corrections onto the crystal's denser bands, and for heavy atoms may estimate spin–orbit coupling from its effect in r²SCAN."}, "notes": ["G₀W₀ from HSE06, by the DFT code, on the structure that r²SCAN+rVV10 relaxed in the DFT code, with the screening's full dependence on frequency and without spin–orbit coupling or phonons."], "structure": {"cell": {"a": 6.547}, "sites": [["Rb", "4a", 0, 0, 0], ["Cl", "4b", 0.5, 0.5, 0.5]], "relaxed_in": "r²SCAN+rVV10", "starting_structure": "a measured one from the Crystallography Open Database"}, "values": {"band_gap_by_G₀W₀_from_HSE06_in_eV": 8.57, "least_direct_gap_by_G₀W₀_from_HSE06_in_eV": 8.57, "excess_of_the_least_direct_gap_over_the_band_gap_by_G₀W₀_from_HSE06_in_eV": 0}, "notes_on_the_results": {"notes": ["Band gap by G₀W₀: 8.57 eV, direct, at Γ. Other k-points, in another valley or along a flat band, lie so near an edge in energy that whether the gap is direct is too close to tell. Taken at face value, the valence band is 0.05 eV lower at a point near k = (0.22, 0.22, 0) than at Γ. Here k is in the reciprocal axes of the conventional cell.", "In HSE06, G₀W₀'s two edge states lie 6.35 eV apart. With bare exact exchange in place of HSE06's exchange and correlation they would lie 13.1 eV apart, so screening takes back 4.6 eV. The quasiparticles' weights Z are 0.83 at the top and 0.89 at the bottom.", "Convergence: 64 k-points, with the screening and the empty bands cut off at 100 eV, give an unconverged 8.19 eV. Extrapolating the mesh, from 27 and 64 points, changes that by −0.02 eV. Extrapolating the basis, by runs with harder PAW files and cutoffs of up to 400 eV on a coarser mesh, from r²SCAN, and by a remainder that is fitted to higher cutoffs in small cells, changes it by +0.39 eV. The numerical error is about ±0.06 eV, mostly from the basis.", "Spin–orbit coupling narrows r²SCAN's gap by 0.04 eV."], "on_the_method": {"caveats": ["The numerical error is about ±0.06 eV, mostly from the basis."], "uncertainty_of_the_calculation": {"band gap": "0.06 eV"}}}, "run_times": {"this_calculation": ["G₀W₀@HSE06 quasiparticle energies with their ground state, 2 runs (2 atoms, 167 bands, 100 eV screening cutoff): 15 s (3×3×3 k-mesh) and 30 s (4×4×4 k-mesh) on 4 vCPUs (Intel Xeon).", "G₀W₀@r²SCAN quasiparticle energies with their ground state, 4 runs (2 atoms, 2×2×2 k-mesh): from 5 s (167 bands, 100 eV screening cutoff) to 4.6 min (1,283 bands, 400 eV screening cutoff) on 4 vCPUs (Intel Xeon), summing to 5.2 min.", "r²SCAN+rVV10 single point with band energies (2 atoms, 5×5×5 k-mesh, bands at 7 k-points): 2 s on 4 vCPUs (AMD EPYC).", "r²SCAN single point, 2 runs (2 atoms): 1 s (5×5×5 k-mesh) and 2 s (8×8×8 k-mesh) on 4 vCPUs (Intel Xeon).", "r²SCAN single point with band energies, 2 runs (2 atoms, 5×5×5 k-mesh): 1 s (bands at 47 k-points) and 1 s (bands at 2 k-points) on 4 vCPUs (Intel Xeon).", "r²SCAN+SOC single point with band energies (2 atoms, 5×5×5 k-mesh, with a search for the band edges over many further k-points): 13 s on 4 vCPUs (Intel Xeon).", "Together these used 25 vCPU-minutes."]}}